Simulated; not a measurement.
{"formula": "KFeCr2O8", "space_group": "C2/m", "property": "magnetocrystalline anisotropy and orbital moments", "method": {"name": "r²SCAN with spin–orbit coupling, in the projected form, by second variation", "program": "dft", "known_error": "On insulators with first-row d³ or high-spin d⁵ ions in our tests, it missed the measured anisotropy by up to 0.35 meV per magnetic atom. On eight of those in the DFT code, second variation missed by up to 0.13 meV, which was half of that crystal's measured value, and gave the wrong sign for one with a tiny anisotropy. r²SCAN has no unique form for spins that can tilt. On 60 random magnets with small cells, in the DFT code but with older PAW data and coarser k-meshes, the spin–orbit part in its multicollinear form, which we trust less, differed from the projected form's by a median of 21%, and had the other sign for 6. In the projected form, second variation came within 10% of self-consistent runs for 56 of the 58 of those that had both."}, "notes": ["In the calculated order, spins are opposed in all of the Fe–Fe pairs at 5.12 Å and in none at 5.50 Å. The real crystal's pattern can be another.", "The anisotropy is for 0 K, and includes the dipolar energy. We haven't tested the orbital moments against measurements.", "An element's sites are numbered as they come in the structure.", "The remaining notes are on the crystal's structure and ground state.", "In our tests on oxides, the gap in r²SCAN with a U missed measured ones by 0.5 eV on average, and was about as often too wide as too narrow.", "r²SCAN+U can choose the wrong magnetic order, or give one to a crystal that really has none."], "caution": "Some of these results are doubtful; see the notes after them.", "values": {"anisotropy_constant_MJ_per_m3": 0.053, "anisotropy_energy_meV_per_magnetic_atom": 0.06, "easy_axis": "[0.97 0 1]", "hard_axis": "[−0.80 0 1]", "direction_is_clear_of_the_known_error": false, "orbital_moments_μB": {"spins along [0.97 0 1]": {"Fe": 0.014}, "spins along b": {"Fe": 0.013}}}, "structure": {"cell": {"a": 8.64, "b": 5.496, "c": 7.682, "beta": 94.9}, "sites": [["K", "2a", 0, 0, 0], ["Fe", "2c", 0, 0, 0.5], ["Cr", "4i", 0.3743, 0, 0.7074], ["O", "4i", 0.2284, 0, 0.5568], ["O", "4i", 0.3152, 0, 0.8986], ["O", "8j", 0.0191, 0.2513, 0.3156]], "relaxed_in": "r²SCAN+U (U = 2.5 eV on Fe and 1 eV on Cr)", "starting_structure": "a calculated one from the Materials Project"}, "ground_state": {"method": "r²SCAN+U", "program": "dft", "energy_above_hull_meV_per_atom": 0, "magnetic_order": "antiferromagnetic"}, "notes_on_the_results": {"notes": ["Spin–orbit coupling is added to the collinear state by second variation. In r²SCAN the spin moments within atomic spheres are Fe ±3.87, O1 ±0.03, O3 ±0.07 μB. This calculation leaves out the U, so its moments and gap differ from the ground state's. Without spin–orbit coupling, and on a rough k-mesh, the gap is about 1.7 eV.", "The easiest direction comes out as [0.97 0 1]. Spins along b cost 0.060 meV per magnetic atom more, and along [−0.80 0 1], the hardest, 0.136. The barrier between the first two is K = 0.053 MJ/m³. In our tests on insulators semilocal functionals have missed by as much as this K, so which direction is easiest is in some doubt.", "In meV per magnetic atom, the energy along b less that along [0.97 0 1] is made of +0.083 from spin–orbit coupling in second variation and −0.022 from the dipolar fields between the atoms (without a sample's shape). Half the change in each element's spin–orbit energy is K −0.001, Fe +0.067, Cr +0.018, O −0.003. That splits what two elements cause together equally between them, and would add up to the first part if second order were exact.", "Orbital moments are means over a site's atoms, projected on orthogonalised (Löwdin) atomic orbitals, in second variation, and positive where parallel to the atom's spin.", "The dipolar part is summed over the spin density of the run without spin–orbit coupling. It leaves out each atom's field on itself, taking an atom to be all the points that lie nearest to it. With touching spheres as the atoms, it would be −0.023 meV per magnetic atom, in place of −0.022.", "In its projected form, r²SCAN sees the spin density only along the direction that is being tested, so a tilt of the spins away from that direction has no exchange field.", "The finest k-mesh has 360 points, with a smearing of 0.05 eV. The directions are compared by their free energies at that smearing. The PAW data and the cutoff, of 594 eV, are the defaults of the DFT code."]}, "run_times": {"this_property": ["r²SCAN single point (24 atoms, 45 k-points, spin-polarised): 47 s on 4 vCPUs (Intel Xeon).", "NumPy and SciPy, dipolar sum over the spin density: 21 s on 4 vCPUs (Intel Xeon).", "r²SCAN single point with force-theorem magnetic anisotropy, continued from the converged state (24 atoms, 45 k-points, 360-point k-mesh for the non-self-consistent bands, spin-polarised): 7.4 min on 4 vCPUs (Intel Xeon).", "Together these used 34 vCPU-minutes."]}}